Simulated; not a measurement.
{"material": "I4/mcm Hf₂Ge(101) on P6₃/mmc Ti₂AlN(0001)", "family": "joints between two conductors", "design": {"substrate": "Ti2AlN", "film": "Hf2Ge", "fit": 1}, "method": "One abrupt interface between two stoichiometric slabs in vacuum, at 0 K, with the film strained to the substrate. Indices are on the axes of each space group's standard setting. Each crystal was relaxed beforehand in r²SCAN+rVV10 in VASP. The learned potential PET-MAD ranked its faces and endings, and with D3 chose the arrangement, and but for magnetic metals and some other magnets set the film's thinning and inner displacements and each slab's far face, which DFT holds as they are. r²SCAN+rVV10 in our DFT code (PAW, 480 eV, dipole correction) relaxed up to 6 Å on each side of the interface, and the same atoms of each slab alone, for up to three pairs of endings. The values are those of the pair with the highest work of separation less the cost of its two cuts, which is the potential's less what the bare slabs gain in DFT.", "check_against_measurements": {"summary": "The works were compared with published values for 30 pairs. The 6 pairs of solid elements, whose values rest on estimated surface energies, were 0.27 J/m² off (root mean square), but the 24 of a metal on a carbide, nitride or boride, mostly measured as liquid drops and then raised by 28% (the median by which the solid metals' calculated surface energies exceed their liquids' measured surface tensions), were 1.3 J/m² too high on average, and their differences hardly beat predicting none (1.15 against 1.26 J/m²). The work functions of 41 faces, nearly all of elements, were 0.31 eV off, and 0.11 eV too low on average. Works between other compounds, and the distance, are unchecked. About a fifth of the library was added after this comparison: most of its magnets, ordered alloys and semimetals, every crystal of over 24 atoms, and those with Pr, Nd or a noble gas.", "properties": {"work of separation": {"bar": "missed, with an error in a change of 1.18 J/m², against a bar of 0.45 and 1.44 for predicting no change", "least_change_taken_as_resolved": "1.45 J/m²"}, "contact potential": {"bar": "missed, with an error in a change of 0.41 eV, against a bar of 0.30 and 0.82 for predicting no change", "least_change_taken_as_resolved": "0.45 eV"}}}, "warnings": ["Nothing tests how far the two crystals would react in time, or whether this interface could be grown. Other faces, endings or oxygen contents can give very different values."], "substrate": {"formula": "Ti2AlN", "space_group": "P6_3/mmc", "lattice_lengths_A": [2.975, 2.975, 13.605], "face": "(0001)", "cells_in_the_ending": 1, "outer_planes_before_relaxing": "Ti, N at 1.2 Å, Ti at 2.3 Å", "on_the_relaxed_bare_face": "each element's outermost atom lies at a depth of 0.0 Å for Ti, 1.1 Å for N and 4.5 Å for Al", "bare_work_function_eV": 4.88}, "film": {"formula": "Hf2Ge", "space_group": "I4/mcm", "lattice_lengths_A": [6.576, 6.576, 5.258], "face": "(101)", "cells_in_the_ending": 1, "outer_planes_before_relaxing": "Hf, Ge at 0.4 Å, Hf at 0.8 Å, Hf at 2.1 Å", "on_the_relaxed_bare_face": "each element's outermost atom lies at a depth of 0.0 Å for Hf and 0.0 Å for Ge", "note": "The lattice lengths are the unstrained crystal's, and the bare levels the strained film's.", "bare_work_function_eV": 3.51}, "fit": "2 cells of Hf₂Ge(101) on 7 of Ti₂AlN(0001), with [11-1] along [1-100], in 53.7 Å² and 92 atoms; the film is strained by +0.5% and −3.6% in the plane and +1.0% along its normal", "values": {"work_of_separation_J_per_m2": 3.79, "shortest_distance_across_A": 2.59, "contact_potential_eV": -1.37}, "standard_errors": {}, "definitions": {"work_of_separation_J_per_m2": "The energy to part the interface into two relaxed slabs, with the film still strained.", "shortest_distance_across_A": "The shortest distance between an atom of the substrate and one of the film.", "contact_potential_eV": "The film's work function less the substrate's, on the bare faces that join."}, "search": ["the learned potential PET-MAD, with D3's dispersion, relaxed 32 placings of 2 pairs of endings, and has a work of separation of 4.30 J/m² for this one", "Ti₂AlN ends, before relaxing and in one cell of its face, in Ti, N at 1.2 Å, Ti at 2.3 Å", "Hf₂Ge ends, before relaxing and in one cell of its face, in Hf, Ge at 0.4 Å, Hf at 0.8 Å, Hf at 2.1 Å"], "other_endings": ["in the same DFT with Ti₂AlN ending in Al, Ti at 2.2 Å, which ranks 1.04 J/m² behind: contact potential −0.54 eV and work of separation 2.78 J/m², with a bare work function of 4.05 eV for Ti₂AlN and Ge–Al nearest across (its joined cell's furthest atom, of Al, moved 1.20 Å)"], "bonding": "shortest distance across 2.59 Å (Ge–Ti, the film's atom first); contacts within 1.17 times their covalent radii and 0.7 Å of both atoms' shortest: Ge–Ti 13.0 per nm² at 2.59–3.22 Å, Hf–Ti 20.5 per nm² at 2.67–3.34 Å", "structure": {"cell_A": [[0.0, 5.153, 0.0], [-10.413, -2.577, 0.0], [0.0, 0.0, 38.4]], "symbols": "Al Ti N Ti Al Ti N Ti Al Ti N Ti Al Ti N Ti Al Ti N Ti Al Ti N Ti Al Ti N Ti Al Ti N Ti Al Ti N Ti Al Ti N Ti Al Ti N Ti Al Ti N Ti Al Ti N Ti Al Ti N Ti Hf Ge Hf Hf Ge Hf Hf Ge Hf Hf Ge Hf Hf Ge Hf Hf Ge Hf Hf Ge Hf Hf Ge Hf Hf Ge Hf Hf Ge Hf Hf Ge Hf Hf Ge Hf", "substrate_atoms": 56, "positions_from_the_learned_potential_A": [[-8.92, 1.71, 7.03], [-7.44, 0.86, 9.26], [-8.93, 0.0, 10.43], [-8.93, 1.72, 11.6], [-7.44, 0.86, 13.8], [-8.93, 1.7, 16.02], [-8.9, -0.06, 17.17], [-7.41, 0.86, 18.29], [-5.95, 1.71, 7.03], [-4.46, 0.86, 9.26], [-5.95, 0.0, 10.43], [-5.95, 1.72, 11.6], [-4.46, 0.86, 13.8], [-5.95, 1.73, 15.98], [-5.95, 0.04, 17.11], [-4.47, 0.94, 18.26], [-7.44, -0.86, 7.03], [-5.95, 3.43, 9.26], [-7.44, 2.58, 10.43], [-7.44, -0.86, 11.6], [-5.95, 3.44, 13.8], [-7.45, -0.87, 16.0], [-7.45, 2.56, 17.13], [-5.98, 3.49, 18.2], [-2.97, 1.71, 7.03], [-1.49, 0.86, 9.26], [-2.98, 0.0, 10.43], [-2.98, 1.72, 11.6], [-1.49, 0.86, 13.8], [-2.96, 1.74, 16.04], [-2.98, 0.0, 17.2], [-1.5, 0.84, 18.37], [-4.46, -0.86, 7.03], [-2.98, 3.43, 9.26], [-4.46, 2.58, 10.43], [-4.46, -0.86, 11.6], [-2.98, 3.44, 13.8], [-4.44, -0.84, 16.01], [-4.45, 2.62, 17.15], [-3.05, 3.47, 18.55], [-10.41, -0.86, 7.03], [-8.93, -1.72, 9.26], [-0.0, 0.0, 10.43], [-0.0, 1.72, 11.6], [-8.93, -1.72, 13.8], [-0.0, 1.67, 16.03], [-10.41, 2.54, 17.19], [-8.9, -1.8, 18.43], [-1.49, 4.29, 7.03], [-0.0, 3.43, 9.26], [-1.49, 2.58, 10.43], [-1.49, 4.29, 11.6], [-0.0, 3.44, 13.8], [-1.51, 4.28, 16.05], [-1.51, 2.58, 17.2], [-10.37, 0.77, 18.23], [-9.65, 1.26, 31.37], [-5.18, -0.06, 31.31], [-7.57, -1.33, 30.64], [-7.0, 1.32, 29.46], [-9.41, -0.08, 29.02], [-5.03, 3.8, 28.68], [-7.59, -1.36, 27.36], [-8.42, 1.22, 26.98], [-5.63, 1.13, 26.6], [-4.98, 3.85, 25.29], [-7.38, 2.47, 24.88], [-8.23, -0.11, 24.51], [-5.55, 1.11, 23.19], [-6.41, -1.42, 22.87], [-8.84, 2.4, 22.44], [-8.1, -0.1, 21.08], [-5.19, -0.3, 20.42], [-6.13, 2.27, 20.61], [-4.45, 2.54, 31.37], [-10.39, -1.35, 31.31], [-2.36, -0.04, 30.64], [-1.79, 2.61, 29.46], [-4.21, 1.21, 29.02], [-10.24, 2.51, 28.68], [-2.38, -0.07, 27.36], [-3.22, 2.51, 26.98], [-0.42, 2.42, 26.6], [-10.18, 2.57, 25.3], [-2.17, 3.77, 24.9], [-3.03, 1.19, 24.55], [-0.34, 2.49, 23.18], [-1.23, -0.04, 22.94], [-3.6, 3.64, 22.48], [-2.93, 1.22, 21.02], [-0.09, 1.35, 20.52], [-1.03, 3.88, 20.64]], "relaxed_positions_A": [[-8.92, 1.71, 7.03], [-7.44, 0.86, 9.26], [-8.93, 0.0, 10.43], [-8.93, 1.72, 11.6], [-7.44, 0.86, 13.8], [-8.92, 1.7, 16.05], [-8.89, -0.07, 17.21], [-7.39, 0.85, 18.37], [-5.95, 1.71, 7.03], [-4.46, 0.86, 9.26], [-5.95, 0.0, 10.43], [-5.95, 1.72, 11.6], [-4.46, 0.86, 13.8], [-5.96, 1.73, 15.99], [-5.95, 0.03, 17.14], [-4.47, 0.94, 18.29], [-7.44, -0.86, 7.03], [-5.95, 3.43, 9.26], [-7.44, 2.58, 10.43], [-7.44, -0.86, 11.6], [-5.95, 3.44, 13.8], [-7.45, -0.87, 16.03], [-7.44, 2.56, 17.17], [-5.96, 3.47, 18.24], [-2.97, 1.71, 7.03], [-1.49, 0.86, 9.26], [-2.98, 0.0, 10.43], [-2.98, 1.72, 11.6], [-1.49, 0.86, 13.8], [-2.96, 1.74, 16.06], [-2.98, 0.0, 17.23], [-1.51, 0.84, 18.4], [-4.46, -0.86, 7.03], [-2.98, 3.43, 9.26], [-4.46, 2.58, 10.43], [-4.46, -0.86, 11.6], [-2.98, 3.44, 13.8], [-4.43, -0.85, 16.03], [-4.45, 2.62, 17.18], [-3.04, 3.47, 18.58], [-10.41, -0.86, 7.03], [-8.93, -1.72, 9.26], [-0.0, 0.0, 10.43], [-0.0, 1.72, 11.6], [-8.93, -1.72, 13.8], [0.01, 1.66, 16.06], [-10.41, 2.53, 17.23], [-8.9, -1.81, 18.48], [-1.49, 4.29, 7.03], [-0.0, 3.43, 9.26], [-1.49, 2.58, 10.43], [-1.49, 4.29, 11.6], [0.0, 3.44, 13.8], [-1.51, 4.28, 16.06], [-1.51, 2.56, 17.22], [-10.4, 0.76, 18.27], [-9.65, 1.28, 31.43], [-5.17, -0.04, 31.37], [-7.56, -1.31, 30.71], [-6.99, 1.34, 29.52], [-9.41, -0.05, 29.08], [-5.03, 3.82, 28.74], [-7.58, -1.33, 27.43], [-8.42, 1.24, 27.04], [-5.62, 1.15, 26.67], [-4.97, 3.88, 25.32], [-7.38, 2.5, 24.94], [-8.22, -0.07, 24.57], [-5.55, 1.16, 23.24], [-6.41, -1.38, 22.91], [-8.84, 2.45, 22.51], [-8.14, -0.07, 21.15], [-5.22, -0.24, 20.47], [-6.21, 2.31, 20.63], [-4.44, 2.57, 31.43], [-10.38, -1.33, 31.37], [-2.35, -0.02, 30.71], [-1.78, 2.63, 29.52], [-4.2, 1.24, 29.08], [-10.23, 2.53, 28.74], [-2.37, -0.04, 27.43], [-3.21, 2.53, 27.04], [-0.42, 2.44, 26.67], [-10.18, 2.59, 25.35], [-2.17, 3.8, 24.96], [-3.03, 1.23, 24.6], [-0.34, 2.53, 23.23], [-1.23, -0.0, 22.97], [-3.61, 3.68, 22.53], [-2.93, 1.25, 21.07], [-0.08, 1.37, 20.55], [-1.05, 3.9, 20.68]], "largest_force_eV_per_A": 0.04}, "run_times": ["structure search with the learned potential PET-MAD and D3 (92 atoms): 156 s on 16 vCPUs (AMD EPYC).", "r²SCAN+rVV10 relaxation of a slab in our DFT code, 5 runs (36 to 92 atoms): 57 to 482 s each on 16 vCPUs (Intel Xeon).", "r²SCAN+rVV10 single point of a slab in our DFT code, 5 runs (36 to 92 atoms): 50 to 279 s each on 16 vCPUs (Intel Xeon)."]}